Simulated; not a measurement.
{"material": "Rh(001) on C(110) (diamond structure)", "family": "metal films on covalent crystals", "design": {"metal": "Rh(001)", "substrate": "diamond(110)"}, "interface": "Rh(001) on C(110) (diamond structure)", "metal_structure": "fcc", "model": "A clean film on a clean face, at 0 K. It is strained to a common cell with at least six of its atoms to a layer, and never to a smaller one or a multiple of that, even where the two lattices match, so it usually meets the face at many different sites. The work of adhesion is the work to part them, or twice the metal's surface energy if that is less. The contact angle follows from it by the Young–Dupré equation.", "method": "r²SCAN+rVV10 with PAW at 450 eV, in the DFT code. The learned potential PET-MAD searched for the face's reconstruction and the film's placing, and DFT relaxed the lowest that it found, with the ceramic's lower half held and the film's outer layers rigid. There is no dipole correction. Each material's crystal and surface energy, and an insulator's band edges, were calculated once beforehand, and aren't among this design's timed runs.", "check_against_measurements": {"summary": "This method failed its check. The work of adhesion was compared with published wetting, mostly read at second hand. Nearly all is of liquid drops, whose works were divided by 0.78, the median ratio of the liquids' measured tensions to the calculated surface energies. On 27 pairs, changes were 0.65 J/m² off, where 0.45 was allowed and predicting none gives 0.61, and the values were 0.7 J/m² too high on average, perhaps because the measured faces were oxidised. Changes of metal on one crystal were 0.44 off, against 0.70, and changes of crystal 0.92, against 0.36. The angle was not scored, and the height and the barrier are unchecked. Only six of the listed crystals were compared, and no film of Sb, Bi or a compound.", "properties": {}}, "known_limit": "The work to part is the strained film's, while the metal's surface energy is the unstrained one. The contact angle, the cap on the work of adhesion and any interface energy therefore mix the two, and may be biased where the strain changes the film's area by over 5%, as it does in this cell. The size of that bias wasn't calculated.", "work_of_adhesion_J_per_m2": 5.22, "work_to_part_J_per_m2": 5.22, "work_to_part_before_sides_relax_J_per_m2": 6.13, "work_to_part_by_PET_MAD_J_per_m2": 4.47, "given_back_as_sides_relax_J_per_m2": {"film": 0.11, "ceramic": 0.79}, "contact_angle_degrees": 46, "metal_surface_energy_J_per_m2": 3.08, "ceramic_surface_energy_mean_of_both_faces_J_per_m2": 5.98, "first_layer_above_highest_ceramic_atom_angstrom": 1.84, "first_layer_to_nearest_ceramic_atom": {"Rh–C": {"least_angstrom": 2.07, "mean_angstrom": 2.11, "film_atoms": 8, "film_atoms_near_the_least": 8, "near_means_within_angstrom": 0.35}}, "in_the_top_angstrom_of_a_cell_of_the_bare_face": "4 C", "area_angstrom2": 53.7, "film_principal_strains": [-0.0038, -0.0608], "angle_as_laid_between_film_shortest_in_plane_bond_and_face_shortest_repeat_degrees": 0.0, "k_mesh": [5, 3, 1], "electron_barrier_with_HSE06_edges_eV": 4.09, "ceramic_HSE06_gap_on_its_mesh_eV": 5.34, "barrier_range_over_the_middle_atoms_eV": 0.23, "barrier_definition": "The bulk's HSE06 conduction edge, lined up on the electrostatic potential at the slab's middle atoms, less the slab's r²SCAN+rVV10 Fermi level. The range is the span of those atoms' line-ups. That span is between single sites of a thin, relaxed slab, and isn't the mean's error. In 173 test designs the innermost atoms alone moved the mean by at most about 0.25 eV.", "bulk_HSE06_and_r2SCAN_edges_seconds_on_16_CPUs": 7, "structure_relaxed_by_PET_MAD": {"cell_angstrom": [[5.032, 0.0, 0.0], [0.0, 10.674, 0.0], [0.0, 0.0, 26.05]], "elements": ["C", "C", "C", "C", "C", "C", "C", "C", "C", "C", "C", "C", "C", "C", "C", "C", "C", "C", "C", "C", "C", "C", "C", "C", "C", "C", "C", "C", "C", "C", "C", "C", "C", "C", "C", "C", "C", "C", "C", "C", "C", "C", "C", "C", "C", "C", "C", "C", "C", "C", "C", "C", "C", "C", "C", "C", "C", "C", "C", "C", "C", "C", "C", "C", "C", "C", "C", "C", "C", "C", "C", "C", "C", "C", "C", "C", "C", "C", "C", "C", "C", "C", "C", "C", "Rh", "Rh", "Rh", "Rh", "Rh", "Rh", "Rh", "Rh", "Rh", "Rh", "Rh", "Rh", "Rh", "Rh", "Rh", "Rh", "Rh", "Rh", "Rh", "Rh", "Rh", "Rh", "Rh", "Rh", "Rh", "Rh", "Rh", "Rh", "Rh", "Rh", "Rh", "Rh"], "positions_angstrom": [[3.774, 2.775, 5.503], [3.774, 6.333, 5.503], [3.774, 9.891, 5.503], [1.258, 2.775, 5.503], [1.258, 6.333, 5.503], [1.258, 9.891, 5.503], [2.516, 10.569, 5.5], [2.516, 3.453, 5.5], [2.516, 7.011, 5.5], [0.0, 10.569, 5.5], [0.0, 3.453, 5.5], [0.0, 7.011, 5.5], [0.0, 0.923, 6.558], [0.0, 4.481, 6.558], [0.0, 8.039, 6.558], [2.516, 0.923, 6.558], [2.516, 4.481, 6.558], [2.516, 8.039, 6.558], [3.774, 1.745, 6.558], [3.774, 5.303, 6.558], [3.774, 8.861, 6.558], [1.258, 1.745, 6.558], [1.258, 5.303, 6.558], [1.258, 8.861, 6.558], [3.774, 2.672, 7.852], [3.774, 6.23, 7.852], [3.774, 9.788, 7.852], [1.258, 2.672, 7.852], [1.258, 6.23, 7.852], [1.258, 9.788, 7.852], [2.516, 10.671, 7.852], [2.516, 3.555, 7.852], [2.516, 7.113, 7.852], [0.0, 10.671, 7.852], [0.0, 3.555, 7.852], [0.0, 7.113, 7.852], [0.0, 0.89, 9.108], [0.0, 4.448, 9.108], [0.0, 8.006, 9.108], [2.516, 0.89, 9.108], [2.516, 4.448, 9.108], [2.516, 8.006, 9.108], [1.258, 1.779, 9.108], [1.258, 5.337, 9.108], [1.258, 8.895, 9.108], [3.774, 1.779, 9.108], [3.774, 5.337, 9.108], [3.774, 8.895, 9.108], [3.772, 2.665, 10.382], [3.778, 6.233, 10.368], [3.772, 9.788, 10.357], [1.256, 2.665, 10.382], [1.262, 6.233, 10.368], [1.256, 9.788, 10.357], [2.511, 10.668, 10.367], [2.518, 3.562, 10.381], [2.518, 7.114, 10.357], [-0.005, 10.668, 10.367], [0.002, 3.562, 10.381], [0.002, 7.114, 10.357], [-0.017, 0.86, 11.659], [0.012, 4.509, 11.664], [0.004, 8.025, 11.596], [2.499, 0.86, 11.659], [2.528, 4.509, 11.664], [2.52, 8.025, 11.596], [1.246, 1.718, 11.663], [1.275, 5.367, 11.66], [1.254, 8.877, 11.596], [3.762, 1.718, 11.663], [3.791, 5.367, 11.66], [3.769, 8.877, 11.596], [3.766, 2.733, 12.777], [3.804, 6.341, 12.871], [3.726, 9.74, 12.854], [1.25, 2.733, 12.777], [1.288, 6.341, 12.871], [1.21, 9.74, 12.854], [2.485, 10.56, 12.868], [2.525, 3.492, 12.776], [2.564, 7.163, 12.853], [-0.031, 10.56, 12.868], [0.009, 3.492, 12.776], [0.048, 7.163, 12.853], [5.834, 16.444, 14.79], [5.664, 13.789, 14.726], [5.487, 11.132, 14.788], [5.667, 19.126, 14.486], [8.35, 16.444, 14.79], [8.18, 13.789, 14.726], [8.003, 11.132, 14.788], [8.183, 19.126, 14.486], [6.962, 17.822, 16.684], [6.949, 15.124, 16.722], [6.884, 12.458, 16.722], [6.871, 9.76, 16.685], [4.447, 17.822, 16.684], [4.433, 15.124, 16.722], [4.368, 12.458, 16.722], [4.355, 9.76, 16.685], [5.657, 16.459, 18.656], [5.657, 13.791, 18.656], [5.657, 11.122, 18.656], [5.657, 19.128, 18.656], [8.173, 16.459, 18.656], [8.173, 13.791, 18.656], [8.173, 11.122, 18.656], [8.173, 19.128, 18.656], [6.915, 17.793, 20.55], [6.915, 15.125, 20.55], [6.915, 12.456, 20.55], [6.915, 9.788, 20.55], [4.399, 17.793, 20.55], [4.399, 15.125, 20.55], [4.399, 12.456, 20.55], [4.399, 9.788, 20.55]]}, "structure_relaxed_by_DFT": {"cell_angstrom": [[5.032, 0.0, 0.0], [0.0, 10.674, 0.0], [0.0, 0.0, 26.05]], "elements": ["C", "C", "C", "C", "C", "C", "C", "C", "C", "C", "C", "C", "C", "C", "C", "C", "C", "C", "C", "C", "C", "C", "C", "C", "C", "C", "C", "C", "C", "C", "C", "C", "C", "C", "C", "C", "C", "C", "C", "C", "C", "C", "C", "C", "C", "C", "C", "C", "C", "C", "C", "C", "C", "C", "C", "C", "C", "C", "C", "C", "C", "C", "C", "C", "C", "C", "C", "C", "C", "C", "C", "C", "C", "C", "C", "C", "C", "C", "C", "C", "C", "C", "C", "C", "Rh", "Rh", "Rh", "Rh", "Rh", "Rh", "Rh", "Rh", "Rh", "Rh", "Rh", "Rh", "Rh", "Rh", "Rh", "Rh", "Rh", "Rh", "Rh", "Rh", "Rh", "Rh", "Rh", "Rh", "Rh", "Rh", "Rh", "Rh", "Rh", "Rh", "Rh", "Rh"], "positions_angstrom": [[3.774, 2.775, 5.503], [3.774, 6.333, 5.503], [3.774, 9.891, 5.503], [1.258, 2.775, 5.503], [1.258, 6.333, 5.503], [1.258, 9.891, 5.503], [2.516, 10.569, 5.5], [2.516, 3.453, 5.5], [2.516, 7.011, 5.5], [0.0, 10.569, 5.5], [0.0, 3.453, 5.5], [0.0, 7.011, 5.5], [0.0, 0.923, 6.558], [0.0, 4.481, 6.558], [0.0, 8.039, 6.558], [2.516, 0.923, 6.558], [2.516, 4.481, 6.558], [2.516, 8.039, 6.558], [3.774, 1.745, 6.558], [3.774, 5.303, 6.558], [3.774, 8.861, 6.558], [1.258, 1.745, 6.558], [1.258, 5.303, 6.558], [1.258, 8.861, 6.558], [3.774, 2.672, 7.852], [3.774, 6.23, 7.852], [3.774, 9.788, 7.852], [1.258, 2.672, 7.852], [1.258, 6.23, 7.852], [1.258, 9.788, 7.852], [2.516, 10.671, 7.852], [2.516, 3.555, 7.852], [2.516, 7.113, 7.852], [0.0, 10.671, 7.852], [0.0, 3.555, 7.852], [0.0, 7.113, 7.852], [0.0, 0.89, 9.108], [0.0, 4.448, 9.108], [0.0, 8.006, 9.108], [2.516, 0.89, 9.108], [2.516, 4.448, 9.108], [2.516, 8.006, 9.108], [1.258, 1.779, 9.108], [1.258, 5.337, 9.108], [1.258, 8.895, 9.108], [3.774, 1.779, 9.108], [3.774, 5.337, 9.108], [3.774, 8.895, 9.108], [3.772, 2.664, 10.382], [3.778, 6.234, 10.366], [3.772, 9.788, 10.357], [1.256, 2.664, 10.382], [1.262, 6.234, 10.366], [1.256, 9.788, 10.357], [2.512, 10.666, 10.365], [2.518, 3.562, 10.382], [2.518, 7.113, 10.357], [-0.004, 10.666, 10.365], [0.002, 3.562, 10.382], [0.002, 7.113, 10.357], [-0.017, 0.859, 11.655], [0.012, 4.508, 11.657], [0.004, 8.025, 11.592], [2.499, 0.859, 11.655], [2.528, 4.508, 11.657], [2.52, 8.025, 11.592], [1.247, 1.719, 11.657], [1.275, 5.368, 11.655], [1.254, 8.876, 11.592], [3.762, 1.719, 11.657], [3.791, 5.368, 11.655], [3.77, 8.876, 11.592], [3.766, 2.73, 12.761], [3.807, 6.336, 12.851], [3.725, 9.739, 12.844], [1.25, 2.73, 12.761], [1.291, 6.336, 12.851], [1.209, 9.739, 12.844], [2.483, 10.565, 12.85], [2.524, 3.496, 12.761], [2.565, 7.163, 12.845], [-0.033, 10.565, 12.85], [0.008, 3.496, 12.761], [0.049, 7.163, 12.845], [5.752, 16.429, 14.758], [5.662, 13.788, 14.727], [5.568, 11.147, 14.758], [5.662, 19.126, 14.53], [8.268, 16.429, 14.758], [8.178, 13.788, 14.727], [8.084, 11.147, 14.758], [8.178, 19.126, 14.53], [6.943, 17.815, 16.654], [6.92, 15.118, 16.699], [6.918, 12.458, 16.699], [6.894, 9.762, 16.654], [4.427, 17.815, 16.654], [4.404, 15.118, 16.699], [4.402, 12.458, 16.699], [4.378, 9.762, 16.654], [5.66, 16.457, 18.636], [5.66, 13.788, 18.636], [5.66, 11.12, 18.636], [5.66, 19.125, 18.636], [8.176, 16.457, 18.636], [8.176, 13.788, 18.636], [8.176, 11.12, 18.636], [8.176, 19.125, 18.636], [6.918, 17.791, 20.531], [6.918, 15.122, 20.531], [6.918, 12.454, 20.531], [6.918, 9.785, 20.531], [4.402, 17.791, 20.531], [4.402, 15.122, 20.531], [4.402, 12.454, 20.531], [4.402, 9.785, 20.531]]}, "run_times": ["search of a film's placings with PET-MAD (116 atoms): 52 s on 16 vCPUs (AMD EPYC).", "r²SCAN+rVV10 relaxation of a slab, 5 runs (32 to 116 atoms): 35 to 254 s each on 16 vCPUs (Intel Xeon).", "r²SCAN+rVV10 levels of a slab (116 atoms): 36 s on 16 vCPUs (AMD EPYC)."]}